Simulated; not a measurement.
{"formula": "La2NiRh3Sb4", "space_group": "P-4m2", "property": "Mössbauer parameters", "of": {"nucleus": "121Sb"}, "method": {"name": "r²SCAN", "program": "dft", "known_error": "In our tests its isomer shifts missed 16 measured ones by 0.5 mm/s on average, and its quadrupole couplings missed 83 measured ones of various elements, three of them Sb's, by 10% in the median."}, "notes": ["The parameters are for atoms at rest. Velocities are for the γ ray of 37.13 keV. The coupling is eQVzz, for the ground level's tabulated quadrupole moment Q of −543 mb (Stone, IAEA, INDC(NDS)-0833, 2021). A site's number counts its element's sites in the structure's order.", "The isomer shift is against InSb, from the density at the nucleus by a straight line that is fitted to the measured shifts of 16 sites. In our tests that line put InSb itself at +0.47 mm/s, and not at zero. How well it ranks similar crystals hasn't been tested.", "Spin–orbit coupling is left out, which can move the gradients at and beside Sb. In our tests it moved some heavy elements' by next to nothing, and Bi's in Bi₂Se₃ by over half."], "structure": {"cell": {"a": 4.576, "c": 10.29}, "sites": [["La", "2g", 0, 0.5, 0.2421], ["Ni", "1a", 0, 0, 0], ["Rh", "1b", 0.5, 0.5, 0], ["Rh", "2g", 0, 0.5, 0.6223], ["Sb", "1c", 0.5, 0.5, 0.5], ["Sb", "1d", 0, 0, 0.5], ["Sb", "2g", 0, 0.5, 0.8758]], "relaxed_in": "r²SCAN", "starting_structure": "a calculated one from the Alexandria database"}, "values": {"sites": {"Sb1": {"isomer_shift_mm_per_s": 1.34, "quadrupole_coupling_mm_per_s": 6.84, "Vzz_1e21_V_per_m2": -15.6, "asymmetry": 0, "Vzz_axis": "along c"}, "Sb2": {"isomer_shift_mm_per_s": 1.39, "quadrupole_coupling_mm_per_s": 7.07, "Vzz_1e21_V_per_m2": -16.1, "asymmetry": 0, "Vzz_axis": "along c"}, "Sb3": {"isomer_shift_mm_per_s": 2.1, "quadrupole_coupling_mm_per_s": 0.98, "Vzz_1e21_V_per_m2": -2.24, "asymmetry": 0.46, "Vzz_axis": "at right angles to c"}}, "mean_isomer_shift_mm_per_s": 1.73}, "ground_state": {"method": "r²SCAN", "program": "dft", "energy_above_hull_meV_per_atom": 13, "magnetic_order": "none"}, "notes_on_the_results": {"notes": ["By Löwdin's projections, Sb1's valence shell holds 1.53 s and 3.35 p electrons, of which the p orbital along the axis of Vzz holds 1.25 electrons, and the two across it 1.05 each on average; Sb2's valence shell holds 1.53 s and 3.35 p electrons, of which the p orbital along the axis of Vzz holds 1.25 electrons, and the two across it 1.05 each on average; Sb3's valence shell holds 1.52 s and 3.57 p electrons, of which the p orbital along the axis of Vzz holds 1.18 electrons, and the two across it 1.20 each on average. These counts move charge from anions to cations, so they compare only between sites with like neighbours, and to about 0.03 electron. In our tests such counts followed large changes of a gradient, but not always those of about 10%. In a few test crystals an s electron was worth about −19 mm/s of shift, and a p electron +1."]}, "run_times": {"this_property": ["r²SCAN single point with electric field gradients, 2 runs (10 atoms): 22 s (968 k-points) and 41 s (1,800 k-points) on 16 vCPUs (AMD EPYC).", "r²SCAN single point (10 atoms, 432 k-points): 59 s on 4 vCPUs (AMD EPYC).", "Together these used 21 vCPU-minutes."]}}